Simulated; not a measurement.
{"formula": "KAg11V4O16", "space_group": "Pbca", "property": "the band gap in LAK, TASK, mTASK or HLE17, semilocal stand-ins for a hybrid", "method": {"name": "a meta-GGA made for gaps, starting from the crystal as relaxed in r²SCAN", "program": "VASP 6.6.1", "settings": {"functional": "HLE17"}, "run_in": "HLE17", "in_general": "Each meta-GGA is self-consistent on the ground state's structure and magnetic order, without spin–orbit coupling. Against measured gaps, our mean signed errors for s–p semiconductors and for insulators over 4.5 eV were: TASK +0.1 and −0.5 eV, mTASK +0.4 and +0.5, LAK −0.2 and −2.4, HLE17 −0.3 and −1.7, and r²SCAN −0.6 and −2.5. All were low for oxides with empty d shells, and TASK averaged −0.7 in oxides and fluorides. VASP gives the levels, and our own scripts find the band edges. Any check in GPAW calls Libxc through a wrapper of our own for LAK and HLE17, and makes some of its PAW files afresh.", "caveats": ["HLE17's authors scaled its exchange and correlation empirically, partly to match semiconductors' measured band gaps, and this crystal may have been among those used."]}, "values": {"band_gap_in_HLE17_in_eV": 1.64, "excess_of_the_least_direct_gap_over_the_band_gap_in_HLE17_in_eV": 0}, "structure": {"cell": {"a": 10.421, "b": 16.594, "c": 10.612}, "sites": [["K", "4a", 0, 0, 0], ["Ag", "4b", 0, 0, 0.5], ["Ag", "8c", 0.0245, 0.1365, 0.276], ["Ag", "8c", 0.0307, 0.6348, 0.7913], ["Ag", "8c", 0.2106, 0.625, 0.9903], ["Ag", "8c", 0.2113, 0.1227, 0.4732], ["Ag", "8c", 0.2459, 0.2441, 0.7611], ["V", "8c", 0, 0.231, 0.9837], ["V", "8c", 0.2401, 0.003, 0.7346], ["O", "8c", 0.0825, 0.6667, 0.4237], ["O", "8c", 0.0804, 0.0005, 0.6851], ["O", "8c", 0.089, 0.2066, 0.5826], ["O", "8c", 0.1042, 0.1786, 0.8884], ["O", "8c", 0.106, 0.714, 0.1145], ["O", "8c", 0.181, 0.0797, 0.1761], ["O", "8c", 0.1869, 0.5876, 0.6762], ["O", "8c", 0.2429, 0.0032, 0.8969]], "relaxed_in": "r²SCAN", "starting_structure": "a measured one from the Crystallography Open Database"}, "notes_on_the_results": {"notes": ["Band gap in HLE17, by VASP, on the structure that r²SCAN gave: 1.64 eV, direct, at Γ.", "Band gap in r²SCAN itself, by our DFT code in the ground state: 1.17 eV, direct, at a point near k = (0, 0.33, 0). Here k is in the reciprocal axes of the conventional cell."]}, "run_times": {"this_calculation": ["VASP, HLE17 ground state and band-edge search (128 atoms, 8 k-points): 11 h on 60 vCPUs (AMD EPYC)."]}}